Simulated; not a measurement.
{"material": "amorphous SiO₂/largely crystalline HfO₂ with an oxide layer of Nd", "family": "dipole layers between amorphous silica and largely crystalline hafnia", "design": {"dopant": "Nd", "codopant": null, "share": 50}, "added_cations_1e14_per_cm2": {"Nd": 7.26}, "method": "Learned potentials made this structure. NEP89 quenched the two films, and PET-MAD relaxed them, and then, with every mass set to 25 u, melted the middle of the stack at 5000 K, held it at 3200 K for 4.5 ps, cooled it to 1400 K in 9 ps and then to 100 K, and relaxed it. r²SCAN in our DFT code at 500 eV (PAW, Γ point, dipole correction) then relaxed it for up to 12 steps, towards 0.12 eV/Å. Atoms tagged 0 stayed where the potentials put them, and those tagged 2 moved as one body. The undoped stacks' and crystalline oxides' values were calculated beforehand in our DFT code, with the same PAW files. A threshold shift is the vacuum step of a blank, which is the same stack with a layer of HfO₂, less this stack's. The learned potential is poor for open 4f shells, so it melted La in place of Nd, and only the DFT relaxation tells the two apart. There Nd is trivalent, with its 4f electrons held in the core, so their levels are left out of the gap.", "check_against_measurements": "This method missed its check: for six elements, differences between mean shifts were 0.32 V off, where 0.25 was allowed and predicting no change gives 0.44. That supports a large change's direction, and not its size. The other quantities are unchecked. No measured shift was compared for Nd.", "limits": "There is no silicon channel, gate metal or fixed charge, and the layer was put at the interface by hand. The potentials have no explicit long-range electrostatics. PET-MAD's energies favour large dipoles more than r²SCAN's do, so it probably exaggerates differences between layers. The slab's free faces can set its gap. The melt's height is fixed by an assumed volume for each oxide, which the added thickness mostly repeats.", "note": "This is one small glass. Its step scatters from glass to glass by 0.6 to 1.2 V, depending on the layer, so only the mean of many is a prediction. A state's shares are as our DFT code divides it among the atoms, and another division would give other shares.", "caution": "Some of these results are doubtful; see the notes after them.", "zero_of_the_shifts": "The blank only adds HfO₂ to HfO₂, which should shift nothing, yet its vacuum step lies 0.26 ± 0.05 V from that of the stack with no layer, for an unknown cause. So the zero of these shifts is unsure by about that much, and those from the blank were mostly more negative than the measured ones.", "threshold_shift_of_all_cells_V": {"mean": -0.508, "standard_error": 0.069, "cells": 127, "mean_from_the_stack_with_no_layer": -0.242}, "r2SCAN": {"vacuum_step_hafnia_less_silica_eV": -1.148, "slab_gap_eV": 3.988, "highest_filled_state_shares": {"Si": 0.04, "O": 0.94, "Hf": 0.0, "Nd": 0.02}, "lowest_empty_state_shares": {"Si": 0.03, "O": 0.52, "Hf": 0.32, "Nd": 0.13}, "threshold_shift_V": -0.248, "largest_force_left_eV_per_angstrom": 0.056, "dopants": {"Nd": {"effective_coordination_number": 5.53, "oxygen_bond_angstrom": 2.398, "share_of_its_oxygens_on_Si": 0.45, "share_of_its_oxygens_on_Hf": 0.61}}, "Si_O_Si_bridges": 41, "oxygens_on_one_Si": 14, "O_O_bonds": 0}, "structure_from_the_learned_potentials": {"cell_angstrom": [10.5, 10.5, 29.0], "elements": "Si O O Si O O O O O O O O O O Si O O O O Si O Si O Si O O O Si O O Si O Si Si O O O O O Si O O Si Si Si Si Si O O O O O O Si Si O O O Si Si Si Si O O O O O O Si Si O O O O Hf O O Hf Hf O O Hf O O O O O Hf Hf O O Hf Hf O O Hf O O O O O Hf O O O Hf Hf Hf O O Hf O O O Hf O O O O O O O O Hf O Hf Hf Hf Hf O O O O O O O O Hf Hf Hf Hf O O O O Nd O Nd O Nd O O Nd Nd O Nd O Nd Nd O O O O O", "tags": "10011111001101001000000010101101100110010001010000011001001111001111100122122122222111111222112121112121222112121222112211221121211122121222111111111111111111111111", "positions_angstrom": [[5.562, 5.689, 9.657], [6.033, 1.217, 6.107], [3.886, 8.082, 8.423], [4.022, 2.977, 12.971], [1.043, 1.14, 11.792], [0.316, 8.569, 11.745], [9.583, 1.123, 10.062], [6.288, 4.424, 10.32], [4.447, 2.524, 7.834], [1.002, 2.716, 5.07], [3.527, 1.528, 12.377], [3.346, 8.756, 17.782], [8.086, 0.843, 7.793], [1.52, 7.944, 9.595], [3.244, 1.565, 8.364], [6.092, 9.52, 7.639], [10.263, 3.401, 11.36], [9.304, 9.105, 7.842], [6.905, 5.936, 5.836], [1.547, 9.244, 5.674], [5.449, 5.414, 8.086], [9.769, 4.477, 8.303], [0.288, 3.91, 7.203], [2.596, 6.413, 5.797], [4.534, 6.371, 13.16], [10.462, 9.365, 5.395], [7.837, 9.015, 10.853], [6.982, 0.121, 6.81], [3.248, 4.282, 12.256], [4.168, 5.929, 10.438], [2.14, 1.703, 5.685], [5.622, 2.929, 12.454], [3.605, 5.87, 11.971], [4.805, 9.402, 8.61], [7.857, 9.764, 5.741], [8.79, 3.235, 8.723], [2.365, 6.998, 11.925], [8.753, 5.523, 7.613], [1.642, 5.239, 5.199], [2.533, 0.865, 11.301], [5.622, 3.816, 5.935], [9.032, 7.354, 5.778], [8.516, 5.862, 6.049], [8.654, 9.224, 15.351], [4.952, 2.414, 6.283], [10.102, 1.778, 11.487], [9.152, 8.893, 6.207], [4.192, 6.049, 5.778], [2.104, 0.169, 5.133], [2.278, 7.878, 5.092], [9.487, 4.816, 5.188], [2.799, 1.672, 9.906], [5.04, 7.281, 15.864], [5.515, 5.344, 6.45], [2.284, 7.912, 8.175], [5.338, 9.439, 10.118], [2.138, 6.531, 7.352], [2.01, 1.713, 7.321], [8.384, 1.748, 9.151], [1.782, 8.357, 11.172], [9.507, 4.564, 12.21], [6.775, 3.315, 11.353], [3.814, 0.082, 8.201], [1.738, 9.137, 7.278], [10.375, 5.407, 9.431], [9.108, 1.425, 12.69], [6.493, 7.003, 9.981], [7.217, 2.006, 10.417], [6.353, 8.39, 10.846], [0.465, 4.179, 5.613], [3.65, 2.209, 5.336], [2.875, 8.236, 14.758], [7.281, 10.036, 23.863], [2.033, 3.025, 23.88], [7.191, 8.303, 19.833], [2.033, 10.03, 23.868], [4.476, 6.522, 23.93], [6.678, 6.946, 16.999], [5.905, 3.026, 22.389], [9.72, 3.029, 23.926], [7.28, 3.033, 23.857], [0.66, 10.031, 22.397], [9.722, 6.532, 23.92], [9.996, 3.568, 16.474], [0.88, 6.557, 20.313], [0.837, 9.905, 20.155], [3.42, 3.314, 19.571], [2.236, 4.979, 19.833], [7.204, 4.832, 19.706], [2.033, 6.532, 23.879], [4.476, 3.02, 23.924], [0.662, 3.032, 22.406], [6.56, 0.529, 16.015], [6.446, 2.988, 20.065], [10.046, 4.78, 22.111], [4.728, 8.174, 14.128], [2.069, 8.278, 21.917], [3.329, 10.072, 20.093], [3.787, 1.243, 18.091], [8.416, 0.384, 15.298], [7.317, 8.28, 21.912], [10.324, 3.09, 18.482], [10.044, 8.282, 22.105], [6.296, 5.071, 17.89], [2.072, 4.783, 21.924], [8.575, 8.281, 23.494], [3.325, 1.273, 23.502], [7.386, 1.094, 19.733], [6.403, 2.474, 15.834], [7.319, 4.788, 21.908], [2.426, 1.49, 19.708], [4.476, 10.023, 23.927], [8.542, 8.72, 13.822], [9.722, 10.031, 23.92], [8.572, 1.28, 23.491], [7.316, 1.281, 21.905], [1.22, 4.626, 18.12], [3.334, 6.545, 19.445], [10.044, 1.284, 22.107], [4.789, 1.274, 22.105], [8.877, 1.697, 18.596], [3.369, 5.239, 16.601], [4.794, 4.777, 22.114], [3.325, 8.272, 23.502], [1.113, 1.492, 18.16], [2.83, 7.223, 16.525], [8.572, 4.78, 23.494], [2.179, 8.212, 19.731], [5.907, 10.026, 22.394], [0.886, 3.016, 20.282], [6.014, 10.058, 20.297], [6.336, 0.644, 17.998], [2.069, 1.285, 21.917], [4.793, 8.274, 22.111], [7.387, 8.862, 16.301], [7.282, 6.532, 23.873], [8.161, 7.122, 18.54], [0.663, 6.531, 22.402], [5.911, 6.527, 22.399], [3.328, 4.774, 23.507], [4.632, 9.989, 18.629], [8.493, 9.84, 19.653], [5.862, 8.321, 18.35], [9.042, 4.549, 19.127], [10.025, 8.722, 15.981], [9.436, 7.558, 9.628], [7.932, 3.962, 12.336], [7.428, 10.474, 12.664], [2.709, 9.716, 11.234], [4.647, 3.404, 17.426], [6.299, 6.502, 20.367], [10.115, 4.582, 13.749], [8.206, 3.836, 15.123], [10.058, 6.288, 17.538], [3.69, 3.077, 14.53], [10.457, 7.276, 13.692], [5.572, 10.096, 14.564], [10.262, 10.066, 18.162], [1.657, 4.115, 15.424], [1.119, 7.894, 17.994], [5.845, 8.475, 12.37], [9.431, 6.118, 11.842], [8.119, 6.034, 15.875], [1.128, 6.318, 15.617]]}, "structure_after_r2SCAN": {"cell_angstrom": [10.5, 10.5, 29.0], "elements": "Si O O Si O O O O O O O O O O Si O O O O Si O Si O Si O O O Si O O Si O Si Si O O O O O Si O O Si Si Si Si Si O O O O O O Si Si O O O Si Si Si Si O O O O O O Si Si O O O O Hf O O Hf Hf O O Hf O O O O O Hf Hf O O Hf Hf O O Hf O O O O O Hf O O O Hf Hf Hf O O Hf O O O Hf O O O O O O O O Hf O Hf Hf Hf Hf O O O O O O O O Hf Hf Hf Hf O O O O Nd O Nd O Nd O O Nd Nd O Nd O Nd Nd O O O O O", "tags": "10011111001101001000000010101101100110010001010000011001001111001111100122122122222111111222112121112121222112121222112211221121211122121222111111111111111111111111", "positions_angstrom": [[5.59, 5.634, 9.651], [6.033, 1.217, 6.107], [3.886, 8.082, 8.423], [4.117, 2.892, 12.96], [1.07, 1.095, 11.803], [0.357, 8.502, 11.736], [9.619, 1.068, 10.031], [6.374, 4.385, 10.271], [4.447, 2.524, 7.834], [1.002, 2.716, 5.07], [3.582, 1.476, 12.341], [3.559, 8.465, 17.581], [8.086, 0.843, 7.793], [1.523, 7.919, 9.592], [3.244, 1.565, 8.364], [6.092, 9.52, 7.639], [10.332, 3.356, 11.179], [9.304, 9.105, 7.842], [6.905, 5.936, 5.836], [1.547, 9.244, 5.674], [5.449, 5.414, 8.086], [9.769, 4.477, 8.303], [0.288, 3.91, 7.203], [2.596, 6.413, 5.797], [4.668, 6.312, 13.018], [10.462, 9.365, 5.395], [7.914, 8.988, 10.689], [6.982, 0.121, 6.81], [3.255, 4.222, 12.369], [4.168, 5.773, 10.401], [2.14, 1.703, 5.685], [5.68, 2.919, 12.405], [3.638, 5.787, 11.941], [4.805, 9.402, 8.61], [7.857, 9.764, 5.741], [8.813, 3.222, 8.732], [2.395, 6.918, 11.892], [8.753, 5.523, 7.613], [1.642, 5.239, 5.199], [2.558, 0.822, 11.287], [5.622, 3.816, 5.935], [9.032, 7.354, 5.778], [8.516, 5.862, 6.049], [8.816, 9.023, 15.155], [4.952, 2.414, 6.283], [10.146, 1.752, 11.437], [9.152, 8.893, 6.207], [4.192, 6.049, 5.778], [2.104, 0.169, 5.133], [2.278, 7.878, 5.092], [9.487, 4.816, 5.188], [2.789, 1.656, 9.903], [5.243, 7.077, 15.633], [5.515, 5.344, 6.45], [2.284, 7.912, 8.175], [5.365, 9.42, 10.106], [2.138, 6.531, 7.352], [2.01, 1.713, 7.321], [8.417, 1.722, 9.141], [1.822, 8.309, 11.172], [9.594, 4.528, 12.028], [6.838, 3.27, 11.307], [3.814, 0.082, 8.201], [1.738, 9.137, 7.278], [10.404, 5.416, 9.402], [9.136, 1.49, 12.65], [6.498, 6.964, 9.924], [7.247, 1.949, 10.388], [6.431, 8.364, 10.744], [0.465, 4.179, 5.613], [3.65, 2.209, 5.336], [3.052, 8.148, 14.599], [7.555, 9.715, 23.538], [2.307, 2.704, 23.556], [7.454, 7.993, 19.526], [2.308, 9.709, 23.544], [4.751, 6.201, 23.605], [6.902, 6.681, 16.721], [6.18, 2.704, 22.064], [9.995, 2.708, 23.602], [7.555, 2.712, 23.532], [0.935, 9.71, 22.072], [9.996, 6.212, 23.596], [10.229, 3.27, 16.136], [1.101, 6.237, 19.972], [1.115, 9.595, 19.841], [3.649, 3.036, 19.16], [2.457, 4.67, 19.498], [7.418, 4.5, 19.364], [2.307, 6.212, 23.554], [4.751, 2.699, 23.6], [0.937, 2.711, 22.081], [6.792, 0.396, 15.808], [6.715, 2.664, 19.769], [10.32, 4.459, 21.786], [4.899, 8.097, 14.0], [2.343, 7.957, 21.592], [3.609, 9.805, 19.824], [4.054, 0.939, 17.75], [8.63, 0.181, 15.078], [7.592, 7.959, 21.587], [10.562, 2.759, 18.135], [10.318, 7.96, 21.78], [6.477, 4.783, 17.556], [2.346, 4.462, 21.599], [8.85, 7.96, 23.169], [3.599, 0.952, 23.177], [7.668, 0.781, 19.435], [6.647, 2.329, 15.6], [7.593, 4.467, 21.583], [2.687, 1.194, 19.352], [4.75, 9.702, 23.602], [8.693, 8.529, 13.626], [9.996, 9.71, 23.595], [8.846, 0.959, 23.166], [7.59, 0.96, 21.58], [1.428, 4.324, 17.756], [3.565, 6.231, 19.152], [10.319, 0.963, 21.782], [5.064, 0.953, 21.781], [9.133, 1.362, 18.243], [3.538, 5.036, 16.301], [5.069, 4.456, 21.789], [3.599, 7.951, 23.178], [1.354, 1.165, 17.824], [2.991, 7.002, 16.279], [8.847, 4.459, 23.169], [2.428, 7.919, 19.426], [6.181, 9.705, 22.07], [1.133, 2.711, 19.936], [6.296, 9.75, 19.991], [6.583, 0.375, 17.757], [2.343, 0.964, 21.592], [5.067, 7.953, 21.787], [7.533, 8.651, 16.057], [7.557, 6.211, 23.548], [8.402, 6.836, 18.211], [0.938, 6.21, 22.077], [6.186, 6.206, 22.075], [3.602, 4.453, 23.182], [4.884, 9.702, 18.359], [8.764, 9.524, 19.324], [6.085, 8.003, 18.09], [9.254, 4.227, 18.744], [10.184, 8.492, 15.77], [9.53, 7.572, 9.628], [8.026, 3.917, 12.251], [7.649, 10.292, 12.589], [2.738, 9.673, 11.21], [4.799, 3.203, 17.0], [6.569, 6.179, 20.045], [10.296, 4.514, 13.524], [8.44, 3.64, 14.851], [10.282, 5.981, 17.298], [3.856, 2.884, 14.541], [10.53, 7.07, 13.58], [5.786, 10.024, 14.35], [10.517, 9.763, 17.88], [1.777, 3.971, 15.165], [1.324, 7.622, 17.697], [6.02, 8.408, 12.282], [9.438, 6.087, 11.725], [8.396, 5.811, 15.594], [1.285, 6.141, 15.359]]}, "notes_on_the_results": {"known_limit": "Where our DFT code holds a lanthanide's 4f shell in the core, it uses pslibrary's PAW files with an added f projector. That projector was set by agreement with VASP, so a repeat in VASP isn't wholly independent. "}, "run_times": ["melt and quench of 2 cells with the learned potential PET-MAD, 64 runs (164 atoms): 2,869 to 5,592 s each on 4 vCPUs (AMD EPYC, Intel Xeon).", "r²SCAN relaxation in our DFT code, 127 runs (164 atoms): 146 to 1,504 s each on 16 vCPUs (AMD EPYC, Intel Xeon).", "HSE06 single point in our DFT code, 4 runs (164 atoms): 504 to 680 s each on 16 vCPUs (AMD EPYC, Intel Xeon)."]}